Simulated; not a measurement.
{"formula": "ScZrCoRu", "space_group": "P4mm", "property": "magnetic ground state among collinear orders", "method": {"name": "r²SCAN", "program": "dft", "known_error": "On metals of V to Ni other than oxides and halides in our tests, it told rightly whether a magnet has a net moment or is an antiferromagnet in 82 of 96, made strong magnets' net moments 14% too large on average, and gave moments to 13 of 22 that have no magnetic order. Its competing phases and elements may have used any of our builds. Put on one zero, their energies agreed within 0.13 meV per atom in nine of ten, but about one magnetic run in fifty ended in another state."}, "notes": ["The moments are spins alone, and a site's is that within a sphere whose radius is about 0.4 of its atom's shortest bond.", "The polarisation is averaged over about 0.1 eV.", "Moments that are too large can reverse the polarisation's sign, as they do in iron.", "r²SCAN puts the magnetic metals Cr, Fe and Co too low in energy beside many of their compounds, so one that has been made can seem unstable, most of all where that element is among its competing phases.", "In our tests r²SCAN made most magnetic metals' net moments too large, a few by over half. A weak moment can be several times too large, and even a large one may not be real."], "caution": "Some of these results are doubtful; see the notes after them.", "structure": {"cell": {"a": 3.21, "c": 6.405}, "sites": [["Sc", "1a", 0, 0, 0], ["Zr", "1a", 0, 0, 0.497], ["Co", "1b", 0.5, 0.5, 0.2531], ["Ru", "1b", 0.5, 0.5, 0.7443]], "relaxed_in": "r²SCAN", "starting_structure": "a calculated one from the Alexandria database"}, "values": {"magnetic_order": "ferromagnetic", "kind_of_order_is_decided_in_this_method": true, "net_moment_μB_per_formula_unit": 0.42, "magnetisation_T": 0.074, "site_moments_μB": {"Sc": -0.18, "Zr": -0.18, "Co": 1.28}, "spin_polarisation_at_fermi_level_percent": 28, "list_of_orders": [{"order": "parallel spins", "energy_meV_per_magnetic_atom": 0}, {"order": "spins opposed in none of the Co–Co pairs at 3.21 Å and half at 6.40 Å", "energy_meV_per_magnetic_atom": 14.3}, {"order": "spins opposed in none of the Co–Co pairs at 3.21 Å and all at 6.40 Å", "energy_meV_per_magnetic_atom": 22}, {"order": "spins opposed in half of the Co–Co pairs at 3.21 Å and none at 6.40 Å", "energy_meV_per_magnetic_atom": 54}, {"order": "spins opposed in all of the Co–Co pairs at 3.21 Å and none at 6.40 Å", "energy_meV_per_magnetic_atom": 141}]}, "ground_state": {"method": "r²SCAN", "program": "dft", "energy_above_hull_meV_per_atom": 13}, "notes_on_the_results": {"notes": ["By their coarse meshes of k-points, the list's energies can be several meV off.", "This is the lowest state found from eight collinear starts. The list's distances and energies, per Co, are from rougher runs with fewer k-points, on the structure relaxed from parallel spins. With the two compared states relaxed and with the full k-points, the best other state of short period (spins opposed in none of the pairs at 3.21 Å and all at 6.40 Å) lies 13.5 meV per Co higher. An order that turns over less often, as with two layers up and two down, or unevenly, as with one spin in four, lies closer to parallel spins, at +7.8 meV per Co with the full k-points, but isn't counted as the best other state. The list leaves out further states, from +90 up."]}}